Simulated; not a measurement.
{"material": "P4/mmm BaNb₇O₉(001) on I4/mcm V₅Si₃(100)", "family": "joints between two conductors", "design": {"substrate": "V5Si3", "film": "BaNb7O9", "fit": 1}, "method": "One abrupt interface between two stoichiometric slabs in vacuum, at 0 K, with the film strained to the substrate. Indices are on the axes of each space group's standard setting. Each crystal was relaxed beforehand in r²SCAN+rVV10 in VASP. The learned potential PET-MAD ranked its faces and endings, and with D3 chose the arrangement, and but for magnetic metals and some other magnets set the film's thinning and inner displacements and each slab's far face, which DFT holds as they are. r²SCAN+rVV10 in our DFT code (PAW, 480 eV, dipole correction) relaxed up to 6 Å on each side of the interface, and the same atoms of each slab alone, for up to three pairs of endings. The values are those of the pair with the highest work of separation less the cost of its two cuts, which is the potential's less what the bare slabs gain in DFT.", "check_against_measurements": {"summary": "The works were compared with published values for 30 pairs. The 6 pairs of solid elements, whose values rest on estimated surface energies, were 0.27 J/m² off (root mean square), but the 24 of a metal on a carbide, nitride or boride, mostly measured as liquid drops and then raised by 28% (the median by which the solid metals' calculated surface energies exceed their liquids' measured surface tensions), were 1.3 J/m² too high on average, and their differences hardly beat predicting none (1.15 against 1.26 J/m²). The work functions of 41 faces, nearly all of elements, were 0.31 eV off, and 0.11 eV too low on average. Works between other compounds, and the distance, are unchecked. About a fifth of the library was added after this comparison: most of its magnets, ordered alloys and semimetals, every crystal of over 24 atoms, and those with Pr, Nd or a noble gas.", "properties": {"work of separation": {"bar": "missed, with an error in a change of 1.18 J/m², against a bar of 0.45 and 1.44 for predicting no change", "least_change_taken_as_resolved": "1.45 J/m²"}, "contact potential": {"bar": "missed, with an error in a change of 0.41 eV, against a bar of 0.30 and 0.82 for predicting no change", "least_change_taken_as_resolved": "0.45 eV"}}}, "warnings": ["Nothing tests how far the two crystals would react in time, or whether this interface could be grown. Other faces, endings or oxygen contents can give very different values."], "substrate": {"formula": "V5Si3", "space_group": "I4/mcm", "lattice_lengths_A": [9.34, 9.34, 4.69], "face": "(100)", "cells_in_the_ending": 1, "outer_planes_before_relaxing": "V₂, V₂ at 0.5 Å, Si₂ at 1.0 Å, V₂ at 1.9 Å", "on_the_relaxed_bare_face": "each element's outermost atom lies at a depth of 0.0 Å for V and 0.7 Å for Si", "bare_work_function_eV": 3.77}, "film": {"formula": "BaNb7O9", "space_group": "P4/mmm", "lattice_lengths_A": [4.191, 4.191, 12.408], "face": "(001)", "cells_in_the_ending": 1, "outer_planes_before_relaxing": "NbO₂, Nb₂O at 2.1 Å", "on_the_relaxed_bare_face": "each element's outermost atom lies at a depth of 0.0 Å for O, 0.1 Å for Nb and 10.3 Å for Ba", "note": "The lattice lengths are the unstrained crystal's, and the bare levels the strained film's.", "bare_work_function_eV": 3.02}, "fit": "5 cells of BaNb₇O₉(001) on 2 of V₅Si₃(100), with [2-10] along [010], in 87.6 Å² and 181 atoms; the film is strained by +0.1% and −0.3% in the plane and +0.2% along its normal", "values": {"work_of_separation_J_per_m2": 2.4, "shortest_distance_across_A": 1.94, "contact_potential_eV": -0.74}, "standard_errors": {}, "definitions": {"work_of_separation_J_per_m2": "The energy to part the interface into two relaxed slabs, with the film still strained.", "shortest_distance_across_A": "The shortest distance between an atom of the substrate and one of the film.", "contact_potential_eV": "The film's work function less the substrate's, on the bare faces that join."}, "search": ["the learned potential PET-MAD, with D3's dispersion, relaxed 48 placings of 6 pairs of endings, and has a work of separation of 2.54 J/m² for this one", "V₅Si₃ ends, before relaxing and in one cell of its face, in V₂, V₂ at 0.5 Å, Si₂ at 1.0 Å, V₂ at 1.9 Å", "BaNb₇O₉ ends, before relaxing and in one cell of its face, in NbO₂, Nb₂O at 2.1 Å"], "other_endings": ["in the same DFT with V₅Si₃ ending in V₂, Si₂ at 1.0 Å, V₂ at 1.9 Å, V₂Si₂ at 2.6 Å, which ranks 0.47 J/m² behind: contact potential −0.60 eV and work of separation 1.79 J/m², with a bare work function of 3.62 eV for V₅Si₃ and O–V nearest across (its joined cell's furthest atom, of Si, moved 0.35 Å)", "in the same DFT with BaNb₇O₉ ending in BaO, NbO₂ at 2.0 Å, which ranks 0.67 J/m² behind: contact potential −2.56 eV and work of separation 1.73 J/m², with a bare work function of 1.21 eV for BaNb₇O₉ and O–V nearest across (its joined cell's furthest atom, of O, moved 1.52 Å; less sure, for a rearranged joined cell and the start of a reaction or of mixing)"], "bonding": "shortest distance across 1.94 Å (O–V, the film's atom first); contacts within 1.17 times their covalent radii and 0.7 Å of both atoms' shortest: O–V 11.4 per nm² at 1.94–2.46 Å, Nb–V 4.6 per nm² at 2.47–2.63 Å, Nb–Si 2.3 per nm² at 2.60–2.61 Å", "structure": {"cell_A": [[0.0, 9.34, 0.0], [-9.381, 0.0, 0.0], [0.0, 0.0, 38.4]], "symbols": "Si Si V V V V Si Si V V Si Si V V V V Si Si V V V V Si Si V V Si Si V V V V Si Si V V V V Si Si V V Si Si V V V V Si Si V V V V Si Si V V Si Si V V V V Si Si V V V V Si Si V V Si Si V V V V Si Si V V V V Si Si V V Si Si V V V V Ba O O O Nb Nb Nb O Nb O O O Nb Nb Nb O O Ba O O O Nb Nb Nb O Nb O O O Nb Nb Nb O O Ba O O O Nb Nb Nb O Nb O O O Nb Nb Nb O O Ba O O O Nb Nb Nb O Nb O O O Nb Nb Nb O O Ba O O O Nb Nb Nb O Nb O O O Nb Nb Nb O O", "substrate_atoms": 96, "positions_from_the_learned_potential_A": [[-4.69, 7.67, 6.54], [-2.34, 1.68, 6.53], [-4.68, 2.46, 7.26], [-2.34, 6.88, 7.26], [-1.17, 0.0, 7.97], [-3.51, 0.0, 7.97], [-1.17, 4.67, 7.8], [-3.51, 4.67, 7.79], [-4.69, 6.69, 8.75], [-2.34, 2.65, 8.75], [-4.69, 1.55, 9.52], [-2.34, 7.79, 9.52], [-4.69, 4.0, 9.99], [-2.34, 5.34, 9.99], [-2.34, 0.71, 10.54], [-4.69, 8.63, 10.54], [-2.35, 3.14, 11.1], [-4.69, 6.2, 11.1], [-2.35, 7.24, 11.93], [-4.69, 2.1, 11.93], [-3.52, 4.67, 12.62], [-1.17, 4.67, 12.62], [-3.52, 0.0, 12.62], [-1.17, 0.0, 12.62], [-2.35, 2.1, 13.32], [-4.69, 7.24, 13.32], [-2.35, 6.22, 14.17], [-4.69, 3.12, 14.17], [-2.36, 8.64, 14.72], [-4.68, 0.7, 14.72], [-4.64, 5.37, 15.21], [-2.4, 3.97, 15.21], [-4.71, 7.78, 15.75], [-2.34, 1.56, 15.76], [-4.66, 2.59, 16.57], [-2.38, 6.74, 16.57], [-1.18, 0.01, 17.31], [-3.52, 9.34, 17.27], [-1.18, 4.65, 17.21], [-3.52, 4.67, 17.46], [-4.74, 6.77, 18.06], [-2.29, 2.57, 18.07], [-4.6, 1.59, 18.79], [-2.43, 7.75, 18.79], [-5.0, 3.94, 19.4], [-2.03, 5.4, 19.4], [-2.36, 0.77, 19.8], [-4.67, 8.57, 19.8], [-9.38, 7.67, 6.54], [-7.03, 1.68, 6.53], [-9.38, 2.46, 7.26], [-7.03, 6.88, 7.26], [-5.86, 0.0, 7.97], [-8.2, 0.0, 7.97], [-5.86, 4.67, 7.8], [-8.2, 4.67, 7.79], [-9.38, 6.69, 8.75], [-7.03, 2.65, 8.75], [-9.38, 1.55, 9.52], [-7.03, 7.79, 9.52], [-9.38, 4.0, 9.99], [-7.03, 5.34, 9.99], [-7.03, 0.71, 10.54], [-9.38, 8.63, 10.54], [-7.04, 3.14, 11.1], [-0.0, 6.2, 11.1], [-7.04, 7.24, 11.93], [-9.38, 2.1, 11.93], [-8.21, 4.67, 12.62], [-5.86, 4.67, 12.62], [-8.21, 0.0, 12.62], [-5.86, 0.0, 12.62], [-7.04, 2.1, 13.32], [-9.38, 7.24, 13.32], [-7.04, 6.22, 14.17], [-9.38, 3.12, 14.17], [-7.04, 8.64, 14.71], [-0.0, 0.7, 14.71], [-0.02, 5.39, 15.13], [-7.01, 3.95, 15.13], [-0.02, 7.79, 15.74], [-7.03, 1.55, 15.75], [-0.01, 2.53, 16.57], [-7.03, 6.81, 16.57], [-5.86, 9.33, 17.3], [-8.21, 9.33, 17.28], [-5.86, 4.69, 17.22], [-8.21, 4.67, 17.12], [-0.01, 6.71, 18.0], [-7.03, 2.63, 18.0], [-9.33, 1.56, 18.9], [-7.08, 7.77, 18.9], [-9.24, 4.01, 19.16], [-7.19, 5.32, 19.17], [-6.86, 0.81, 19.6], [-0.17, 8.53, 19.59], [-1.64, 0.94, 31.76], [-8.22, 0.0, 31.87], [-9.14, 1.87, 29.93], [-0.71, 8.41, 29.93], [-8.21, 0.01, 29.82], [-9.14, 1.86, 27.82], [-0.7, 8.41, 27.82], [-1.64, 0.93, 27.74], [-8.21, 0.0, 25.72], [-9.15, 1.88, 25.77], [-0.71, 8.4, 25.71], [-1.63, 0.92, 23.7], [-9.15, 1.91, 23.68], [-0.74, 8.37, 23.61], [-8.21, 0.01, 21.72], [-9.2, 1.81, 21.71], [-0.6, 8.31, 21.52], [-7.27, 2.81, 31.76], [-4.47, 1.87, 31.87], [-5.39, 3.74, 29.93], [-6.33, 0.94, 29.93], [-4.46, 1.87, 29.82], [-5.39, 3.73, 27.82], [-6.33, 0.94, 27.82], [-7.27, 2.8, 27.74], [-4.45, 1.9, 25.64], [-5.4, 3.74, 25.63], [-6.33, 0.95, 25.71], [-7.27, 2.85, 23.59], [-5.38, 3.76, 23.46], [-6.31, 0.98, 23.61], [-4.52, 1.87, 21.41], [-5.15, 3.88, 21.33], [-6.44, 1.05, 21.53], [-9.14, 6.54, 31.76], [-6.34, 5.61, 31.87], [-7.27, 7.48, 29.93], [-8.21, 4.68, 29.93], [-6.33, 5.61, 29.82], [-7.27, 7.47, 27.82], [-8.2, 4.68, 27.82], [-9.15, 6.54, 27.74], [-6.35, 5.57, 25.66], [-7.28, 7.47, 25.77], [-8.21, 4.67, 25.6], [-9.16, 6.5, 23.58], [-7.27, 7.43, 23.68], [-8.22, 4.67, 23.31], [-6.25, 5.8, 21.4], [-7.23, 7.54, 21.71], [-8.22, 4.67, 21.09], [-5.39, 8.41, 31.76], [-2.59, 7.47, 31.87], [-3.52, 0.01, 29.93], [-4.46, 6.54, 29.93], [-2.58, 7.48, 29.82], [-3.51, 9.34, 27.82], [-4.45, 6.54, 27.82], [-5.4, 8.41, 27.74], [-2.59, 7.45, 25.64], [-3.52, 0.0, 25.69], [-4.46, 6.51, 25.69], [-5.41, 8.43, 23.7], [-3.51, 9.33, 23.59], [-4.43, 6.6, 23.55], [-2.53, 7.48, 21.42], [-3.52, 0.01, 21.42], [-4.52, 6.89, 21.46], [-3.51, 4.68, 31.76], [-0.71, 3.74, 31.87], [-1.64, 5.61, 29.93], [-2.58, 2.81, 29.93], [-0.7, 3.74, 29.82], [-1.64, 5.6, 27.82], [-2.57, 2.81, 27.82], [-3.52, 4.67, 27.74], [-0.69, 3.78, 25.65], [-1.65, 5.61, 25.63], [-2.59, 2.84, 25.69], [-3.52, 4.68, 23.55], [-1.66, 5.56, 23.46], [-2.6, 2.76, 23.55], [-0.79, 3.55, 21.42], [-1.9, 5.47, 21.33], [-2.53, 2.47, 21.47]], "relaxed_positions_A": [[-4.69, 7.67, 6.54], [-2.34, 1.68, 6.53], [-4.68, 2.46, 7.26], [-2.34, 6.88, 7.26], [-1.17, 0.0, 7.97], [-3.51, 0.0, 7.97], [-1.17, 4.67, 7.8], [-3.51, 4.67, 7.79], [-4.69, 6.69, 8.75], [-2.34, 2.65, 8.75], [-4.69, 1.55, 9.52], [-2.34, 7.79, 9.52], [-4.69, 4.0, 9.99], [-2.34, 5.34, 9.99], [-2.34, 0.71, 10.54], [-4.69, 8.63, 10.54], [-2.35, 3.14, 11.1], [-4.69, 6.2, 11.1], [-2.35, 7.24, 11.93], [-4.69, 2.1, 11.93], [-3.52, 4.67, 12.62], [-1.17, 4.67, 12.62], [-3.52, 0.0, 12.62], [-1.17, 0.0, 12.62], [-2.35, 2.1, 13.32], [-4.69, 7.24, 13.32], [-2.35, 6.22, 14.17], [-4.69, 3.12, 14.17], [-2.36, 8.65, 14.73], [-4.68, 0.69, 14.73], [-4.63, 5.36, 15.24], [-2.4, 3.98, 15.24], [-4.7, 7.77, 15.76], [-2.34, 1.57, 15.76], [-4.65, 2.61, 16.59], [-2.38, 6.73, 16.59], [-1.18, 0.01, 17.3], [-3.52, 9.34, 17.27], [-1.17, 4.66, 17.24], [-3.52, 4.67, 17.54], [-4.77, 6.79, 18.1], [-2.27, 2.55, 18.1], [-4.58, 1.59, 18.82], [-2.45, 7.76, 18.81], [-5.09, 3.92, 19.47], [-1.95, 5.43, 19.47], [-2.33, 0.74, 19.85], [-4.7, 8.59, 19.85], [-9.38, 7.67, 6.54], [-7.03, 1.68, 6.53], [-9.38, 2.46, 7.26], [-7.03, 6.88, 7.26], [-5.86, 0.0, 7.97], [-8.2, 0.0, 7.97], [-5.86, 4.67, 7.8], [-8.2, 4.67, 7.79], [-9.38, 6.69, 8.75], [-7.03, 2.65, 8.75], [-9.38, 1.55, 9.52], [-7.03, 7.79, 9.52], [-9.38, 4.0, 9.99], [-7.03, 5.34, 9.99], [-7.03, 0.71, 10.54], [-9.38, 8.63, 10.54], [-7.04, 3.14, 11.1], [-0.0, 6.2, 11.1], [-7.04, 7.24, 11.93], [-9.38, 2.1, 11.93], [-8.21, 4.67, 12.62], [-5.86, 4.67, 12.62], [-8.21, 0.0, 12.62], [-5.86, 0.0, 12.62], [-7.04, 2.1, 13.32], [-9.38, 7.24, 13.32], [-7.04, 6.22, 14.17], [-9.38, 3.12, 14.17], [-7.03, 8.64, 14.72], [-0.0, 0.7, 14.72], [-0.02, 5.38, 15.14], [-7.02, 3.96, 15.14], [-0.02, 7.78, 15.75], [-7.01, 1.56, 15.75], [-0.02, 2.54, 16.57], [-7.01, 6.8, 16.57], [-5.86, 9.33, 17.3], [-8.21, 9.34, 17.26], [-5.86, 4.68, 17.24], [-8.21, 4.67, 17.14], [-0.0, 6.71, 18.01], [-7.03, 2.63, 18.01], [-9.33, 1.55, 18.9], [-7.09, 7.79, 18.9], [-9.23, 4.02, 19.2], [-7.19, 5.32, 19.2], [-6.87, 0.82, 19.62], [-0.17, 8.52, 19.62], [-1.65, 0.95, 31.8], [-8.23, 0.01, 31.9], [-9.15, 1.88, 29.97], [-0.71, 8.42, 29.96], [-8.22, 0.01, 29.85], [-9.15, 1.87, 27.86], [-0.71, 8.42, 27.86], [-1.65, 0.94, 27.77], [-8.21, 0.01, 25.7], [-9.15, 1.88, 25.78], [-0.71, 8.39, 25.74], [-1.65, 0.91, 23.69], [-9.15, 1.9, 23.7], [-0.73, 8.37, 23.65], [-8.21, 0.01, 21.73], [-9.19, 1.81, 21.72], [-0.63, 8.37, 21.57], [-7.27, 2.81, 31.8], [-4.47, 1.88, 31.9], [-5.4, 3.75, 29.97], [-6.34, 0.95, 29.96], [-4.46, 1.88, 29.85], [-5.4, 3.74, 27.86], [-6.33, 0.95, 27.86], [-7.28, 2.81, 27.77], [-4.45, 1.89, 25.68], [-5.39, 3.75, 25.68], [-6.33, 0.96, 25.74], [-7.27, 2.84, 23.6], [-5.39, 3.77, 23.52], [-6.31, 0.98, 23.65], [-4.53, 1.88, 21.41], [-5.19, 3.88, 21.4], [-6.41, 0.98, 21.57], [-9.15, 6.55, 31.8], [-6.35, 5.61, 31.9], [-7.27, 7.48, 29.97], [-8.22, 4.68, 29.96], [-6.34, 5.62, 29.85], [-7.27, 7.47, 27.86], [-8.21, 4.68, 27.86], [-9.16, 6.54, 27.77], [-6.35, 5.59, 25.69], [-7.27, 7.47, 25.78], [-8.21, 4.67, 25.65], [-9.15, 6.51, 23.6], [-7.27, 7.45, 23.69], [-8.21, 4.68, 23.31], [-6.23, 5.8, 21.43], [-7.23, 7.54, 21.72], [-8.21, 4.68, 21.16], [-5.4, 8.42, 31.8], [-2.6, 7.48, 31.9], [-3.52, 0.01, 29.97], [-4.47, 6.55, 29.96], [-2.59, 7.48, 29.85], [-3.52, 9.34, 27.86], [-4.46, 6.55, 27.86], [-5.4, 8.41, 27.77], [-2.59, 7.46, 25.68], [-3.52, 0.01, 25.73], [-4.47, 6.54, 25.73], [-5.4, 8.44, 23.69], [-3.52, 9.35, 23.63], [-4.44, 6.57, 23.6], [-2.51, 7.47, 21.4], [-3.52, 0.01, 21.48], [-4.5, 6.85, 21.54], [-3.52, 4.68, 31.8], [-0.72, 3.74, 31.9], [-1.65, 5.62, 29.97], [-2.59, 2.81, 29.96], [-0.71, 3.75, 29.85], [-1.65, 5.61, 27.86], [-2.58, 2.81, 27.86], [-3.53, 4.68, 27.77], [-0.69, 3.76, 25.68], [-1.66, 5.6, 25.68], [-2.58, 2.81, 25.73], [-3.52, 4.68, 23.59], [-1.65, 5.58, 23.52], [-2.61, 2.79, 23.6], [-0.81, 3.56, 21.43], [-1.85, 5.47, 21.4], [-2.54, 2.51, 21.54]], "largest_force_eV_per_A": 0.062}, "run_times": ["structure search with the learned potential PET-MAD and D3 (181 atoms): 479 s on 16 vCPUs (AMD EPYC).", "r²SCAN+rVV10 relaxation of a slab in our DFT code, 7 runs (85 to 181 atoms): 55 to 1,106 s each on 16 vCPUs (AMD EPYC, Intel Xeon).", "r²SCAN+rVV10 single point of a slab in our DFT code, 3 runs (181 atoms): 193 to 365 s each on 60 vCPUs (AMD EPYC, Intel Xeon).", "r²SCAN+rVV10 single point of a slab in our DFT code, 4 runs (85 to 96 atoms): 71 to 185 s each on 16 vCPUs (AMD EPYC, Intel Xeon)."]}